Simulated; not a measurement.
{"formula": "GeTeSe", "space_group": "P2_1/m", "property": "optical response and colour of a metal", "method": {"name": "r²SCAN+rVV10", "program": "dft", "known_error": "In our tests on 21 metals, its reflectance near 633 nm missed the measured one by 4 percentage points in the median, but by 19 to 28 in copper, TiN and AuAl₂, and in an earlier test by 38 in VN."}, "notes": ["The spectrum is that of independent particles, without local fields or spin–orbit coupling. The free electrons' damping isn't calculated, but taken as 0.1 eV. The transitions between bands are smeared by 0.1 eV, and their lifetimes, which would smooth peaks and dips, are left out.", "A reflectance is a flat surface's at normal incidence, and the colour is that of its mirror reflection in daylight. They and ε are means over polarisations. The film is free-standing and has that mean ε, and the sunlight is AM1.5G. The sphere is far smaller than the wavelength, and a value for a range is a mean over photon energy. The dip is the lowest clear local minimum from 390 to 750 nm, and its place is only rough.", "Local fields would change ε most for light polarised perpendicular to its layers.", "The remaining notes are on the crystal's structure and ground state.", "The ground state's two gaps alone don't show whether spin–orbit coupling has inverted the bands."], "caution": "Some of these results are doubtful; see the notes after them.", "structure": {"cell": {"a": 6.132, "b": 3.897, "c": 6.969, "beta": 104.24}, "sites": [["Ge", "2e", 0.0153, 0.25, 0.209], ["Te", "2e", 0.6765, 0.25, 0.5243], ["Se", "2e", 0.2391, 0.25, 0.9495]], "relaxed_in": "r²SCAN+rVV10", "starting_structure": "a calculated one from the Alexandria database"}, "values": {"unscreened_plasma_energy_of_free_electrons_eV": null, "polarisation_of_plasmon_and_onset": "none, as they are those of the mean ε", "lowest_plasmon_eV": null, "interband_onset_eV": null, "reflectance_percent": {"450 nm": 43, "550 nm": 46, "633 nm": 52, "650 nm": 52}, "permittivity_at_633_nm": {"ε1": 2.8, "ε2": 21}, "dip_in_reflectance": {"wavelength_nm": 460, "reflectance_percent": 43}, "interband_ε2": {"0.5 eV": 27, "0.75 eV": 30, "1 eV": 19, "1.25 eV": 24, "1.5 eV": 28, "2 eV": 20, "3 eV": 15, "5 eV": 9.0}, "colour_CIELAB": {"L*": 74, "a*": 3, "b*": 4, "C*": 5}, "sunlight_absorbed_by_an_opaque_piece_percent": 51, "daylight_through_a_10_nm_film_percent": 27, "width_of_hyperbolic_range_eV": 0.0, "absorption_of_a_small_sphere_in_water_um2_per_um3": {"400 to 700 nm": 11, "700 to 1350 nm": 3.3}, "mean_interband_ε2_from_800_to_2500_nm": 25}, "ground_state": {"method": "r²SCAN+rVV10", "program": "dft", "energy_above_hull_meV_per_atom": 76, "magnetic_order": "none"}, "notes_on_the_results": {"notes": ["In this method it is a semimetal, whose few free carriers depend on how the Fermi level is smeared. Their plasma energy comes out about 0.5 eV (0.7 along b, 0.5 at 34° from c and 0.2 at 20° from a), which is too rough to count as a value, and the plasmon gets none either.", "Up to 8 eV, the mean ε₂ of the transitions between bands has local peaks of 31 at 0.7 eV, 29 at 1.4 eV and 16 at 3.1 eV. It is already over 1 at 0.3 eV, the lowest energy that is looked at, so no onset is given.", "At 633 nm, by axis, ε is −7.0 + 27i along b, 4.4 + 26i at 50° from a and 11 + 10i at 36° from c. Depending on the polarisation, the reflectance runs from 36 to 63%, a contrast of 27 points.", "The absorption of a small sphere of it in water has no strong, clear peak between 0.5 and 5 eV, but rises to 59 μm² per μm³ by 5 eV. The sphere's plasmon needs ε₁ near −3.5 and a small ε₂.", "From 1.78 eV to 5.25 eV, ε₁ is negative for one polarisation and positive for another. But to count as hyperbolic it has to be larger in size than ε₂ in both, and no such range is 0.05 eV wide. Within that stretch it comes nearest at 4.32 eV, where ε is −5.1 + 10i along b and 5.5 + 11i at 7° from c.", "The remaining notes are on the crystal's structure and ground state.", "The ground state's bands, in r²SCAN+rVV10, touch or overlap only slightly, and that functional can close a real gap."]}, "run_times": {"this_property": ["r²SCAN+rVV10 single point with independent-particle optics (6 atoms, 200 k-points, 45 empty bands): 19 min on 4 vCPUs (AMD EPYC)."]}}